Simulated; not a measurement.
{"formula": "YCr6Ge6", "space_group": "Amm2", "property": "surface energy and work function", "of": {"face": "(0 1 0)", "terminations": ["2 Ge, with 2 Cr at 0.75 Å beneath it as cut", "YCr2Ge2, with 2 Ge at 1.53 Å beneath it as cut"]}, "method": {"name": "r²SCAN on a slab", "program": "dft", "known_error": "In our r²SCAN tests on four faces of Fe and Ni, work functions were 0.25 to 1.0 eV too low, and Fe's mean surface energy matched measurement; other magnets' are untested."}, "notes": ["The slab was started in the crystal's magnetic order, and no other was tried at the face.", "The surface stress is rough: in our test on one face of a metal, it went from 0.8 to 1.9 N/m with the mesh and the thickness.", "The moments are sizes, for each element's outermost atoms, however deep those lie. Each is within a sphere whose radius is about 0.4 of its atom's shortest bond, so a change in that bond at the face changes the value by that alone.", "The cut breaks 18.2 Cr–Ge (2.57 to 2.84 Å), 9.1 Cr–Cr (2.56 to 2.83 Å), 9.1 Y–Cr (3.39 to 3.42 Å) and 6.8 Y–Ge (3.02 to 3.17 Å) bonds per nm², for the two new faces together.", "The slab's two sides differ, so its energy and stress are their means, and any pair of numbers is in the order of the terminations.", "The slab is bare and stoichiometric. A learned potential (PET-OMat) chose its cut and starting positions, from which r²SCAN relaxed it, with its middle held. A reconstruction may have been missed, and no other thickness was tried.", "The remaining notes are on the crystal's structure and ground state.", "r²SCAN can give a metal moments that are too large, or that the real one lacks, and can choose the wrong order.", "r²SCAN's large moments on Cr made several metals' volumes over 5% too large in our tests."], "caution": "The crystal's structure or ground state is in some doubt; see the notes after the results.", "structure": {"cell": {"a": 8.286, "b": 9.376, "c": 5.295}, "sites": [["Y", "2a", 0, 0, 0], ["Cr", "4c", 0.253, 0, 0.4798], ["Cr", "8f", 0.2508, 0.2437, 0.2621], ["Ge", "4c", 0.3473, 0, 0.9801], ["Ge", "4d", 0, 0.1619, 0.5073], ["Ge", "4e", 0.5, 0.1647, 0.5145]], "relaxed_in": "r²SCAN", "starting_structure": "a calculated one from the Materials Project", "slab": {"atoms": 52, "thickness_A": 18.8, "surface_cell": {"a": 5.29, "b": 8.29, "gamma": 90.0}}}, "values": {"mean_surface_energy_J_per_m2": 1.25, "work_function_eV": [4.68, 3.91], "mean_tensile_surface_stress_averaged_over_directions_N_per_m": 0.4, "outer_atoms_move_out_from_slab_middle_A": [{"Ge": -0.02}, {"Y": -0.07, "Ge": -0.09, "Cr": 0.09}], "moment_within_spheres_of_topmost_atoms_μB": [{"Cr": 3.1}, {"Cr": 3.52}], "their_moment_within_spheres_in_the_crystal_μB": [{"Cr": 2.77}, {"Cr": 2.83}]}, "ground_state": {"method": "r²SCAN", "program": "dft", "energy_above_hull_meV_per_atom": 0, "magnetic_order": "antiferromagnetic"}, "notes_on_the_results": {"notes": ["The remaining notes are on the crystal's structure and ground state.", "The crystal's relaxation began in space group P6/mmm with 13 atoms in the primitive cell, and didn't keep that symmetry.", "A non-collinear magnetic order, of which none was calculated, is likely to be lower."]}, "run_times": {"this_property": ["The learned potential PET-OMat, first guess at the structure, which DFT may not use (26 atoms): 10 s on 4 vCPUs (AMD EPYC).", "The learned potential PET-OMat, screening and relaxations of candidate slabs, 3 runs (at most 96 atoms): from 39 s (1 face) to 2.5 min (7 faces) on 16 vCPUs, summing to 4.3 min.", "r²SCAN relaxation in a fixed cell, 4 runs (spin-polarised, cell with vacuum): from 2.9 min (52 atoms, 28 k-points, 7 steps) to 6.2 min (52 atoms, 28 k-points, 8 steps) on 16 vCPUs (AMD EPYC), summing to 18 min.", "r²SCAN single point, 7 runs (spin-polarised): from 1.8 min (26 atoms, 539 k-points) to 6.5 min (78 atoms, 42 k-points, cell with vacuum) on 16 vCPUs (AMD EPYC), summing to 25 min.", "Together these used 13 vCPU-hours.", "These runs were for 4 cuts of its faces together."]}}